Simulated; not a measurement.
{"step": "HI* → H* + I*", "covered_by": "F*, 12 in the cell, or 11.8 a nm²", "face": "Ru(0001)", "about": "Part of a network of reactions for the thermal atomic layer deposition of Ru on itself. The slab was cut from the crystal at rev-vdW-DF2's lattice (a = 2.711, c = 4.276 Å), and is 6.4 Å thick, with its lowest 50% of atoms held. In rev-vdW-DF2's tests of this slab with Cl, CO and an adatom, a finer k-mesh than the energies' moved an energy of adsorption by up to 0.01 eV (0.5%), a wider cell (where the site was the same) by 0.01 eV (0.6%), and more held layers by 0.07 eV (3.3%), where the percentages are of those energies' mean size.", "method": "Plane-wave PAW DFT in our DFT code. rev-vdW-DF2 made the structures and vibrations, from starts that learned potentials proposed, and r²SCAN+rVV10, optB88-vdW and RPBE are single points on those structures. optB88-vdW is close kin to rev-vdW-DF2, so their agreement shows little. RPBE has no dispersion, so it binds large fragments too weakly, to the slab and to each other. A star marks what is adsorbed. Energies are electronic, with no zero-point energy unless they say so. PET-MAD ran with D3 dispersion. The slab is Ru64, with its lowest 32 atoms held, in a cell of 1.02 nm² by 22.5 Å, with a dipole correction. Its k-mesh is 2×2 shifted for structures and 3×3 shifted for energies, which are extrapolated from a Gaussian smearing of 0.2 eV. Each energy had a search for lower electronic states. rev-vdW-DF2's also tested for a magnet, and the other methods have spin only where it found one. In a bond or a structure the slab's atoms are marked (s) and the layer's (l), and z is from the slab's highest atom under the layer alone. Atoms count as bonded within 1.22 times the sum of their covalent radii plus 0.1 Å, and hollows of different stacking aren't told apart. Wavenumbers are with the slab held still, so by the reduced mass the stretch of a bond to one of its atoms is too low, by up to about half where that atom is much the lighter. The layer is held still too, so the stretch of a heavy atom's bond to one of its light atoms can be several times too low. The layer's copies are spectators, and whatever the equation names is added to them. Every structure has that same count, which stay whole on the slab but are arranged anew, and its energy is taken against the layer alone, as its own search arranged it, which needn't be the lowest way. What is added can squeeze the spectators into the rest of a small cell, which can cost more than on a wide face at this coverage. Only a metal atom that is added, bare or in a complex, may bond to spectators, and not if one of its ligands is their like. Any other bond to one counts as another species, and so as another step. Whether such a layer would form, or last at a process's temperature, isn't tested here. Each reactant and product is at its lowest found, in a cell of its own with the whole layer.", "the_layer_alone_in_rev-vdW-DF2": {"copies_by_their_bonds": {"F to 3 Ru": 8, "F to 1 Ru": 4}}, "search": "The learned potential PET-MAD began 18 scans and 40 guesses with the bonds half made, tried tops in 80 further arrangements of the spectators, and refined the lowest. DFT tried 2 of its lowest paths, and a lower one may exist. Moves between sites, of the spectators too, are taken to be faster than the step.", "known_errors": ["Against 15 barriers of small molecules on Ru, Rh, Ir and NiAl, derived from measurements (three are those of functionals that match molecular beams, one of them RPBE), the mean absolute error was 0.41 eV (46% of the mean size) in rev-vdW-DF2, 0.50 (55%) in r²SCAN+rVV10, 0.35 (39%) in optB88-vdW and 0.16 (18%) in RPBE. On average rev-vdW-DF2 put the 7 from the gas 0.56 eV (77%) too low, the 5 splittings on the surface 0.29 eV (31%) too low and the 3 recombinations 0.28 eV (22%) too high. In rev-vdW-DF2, 29 differences between them of over 0.2 eV (0.87 on average) were 58% off, and 86% had the right sign. So rev-vdW-DF2 missed our pass mark (0.2 eV and 25%, with differences under 50% off and 85% right in sign). RPBE met it. Trends between faces are barely tested. No measured case had a halogen, a precursor or a large ligand, or was on Mo or a silicide.", "That check is of clean faces. Among spectators only two values were checked, water's binding among O on Ru and CO's barrier to burning among O on Rh (with 0.44 of a layer, against the measured 0.5), and the mean absolute error was 0.18 eV (20% of the mean size) in rev-vdW-DF2, 0.33 (37%) in r²SCAN+rVV10, 0.18 (21%) in optB88-vdW and 0.27 (30%) in RPBE. These are too few for a pass.", "A lower arrangement may exist. A fragment that is no step's reactant has seldom had such a start.", "Of 161 random states and tops on covered faces, a search twice as long from another seed found one lower by over 0.1 eV for 29 (18%), by 1.12 eV at most, and only a higher one for 25. It found one for 1 of the 2 that had none.", "In 14 random cases with no spin in the narrower cells, VASP's r²SCAN+rVV10 gave the saddles' heights over their two ends within 0.008 eV of this program's on average (1.0% of their mean size), and 0.04 eV at worst."], "outcome": "The top is a saddle that was converged on DFT's forces, with a negative curvature along its mode. DFT relaxations from its two sides gave the structures before and after it. Those could stop at 0.05 eV/Å, so either may be a shelf and no true minimum.", "top_above_the_reactants_eV": {"covered": {"rev-vdW-DF2": 0.56, "r²SCAN+rVV10": 0.58, "optB88-vdW": 0.6, "RPBE": 0.6, "range": "0.04 eV, 7% of their mean size (0.04 eV without RPBE)"}}, "top_above_the_free_molecule_eV": {"covered": {"rev-vdW-DF2": 0.02, "r²SCAN+rVV10": -0.13, "optB88-vdW": 0.04, "RPBE": 1.06, "range": "1.19 eV, 381% of their mean size (0.17 eV without RPBE)", "signs": "differ"}}, "top_above_the_products_eV": {"covered": {"rev-vdW-DF2": 1.46, "r²SCAN+rVV10": 1.25, "optB88-vdW": 1.33, "RPBE": 1.49, "range": "0.24 eV, 17% of their mean size (0.21 eV without RPBE)"}}, "reaction_energy_eV": {"covered": {"rev-vdW-DF2": -0.91, "r²SCAN+rVV10": -0.66, "optB88-vdW": -0.73, "RPBE": -0.89, "range": "0.25 eV, 31% of their mean size (0.25 eV without RPBE)", "signs": "agree"}, "clean": {"rev-vdW-DF2": -2.42, "r²SCAN+rVV10": -2.64, "optB88-vdW": -2.32, "RPBE": -2.24}}, "rates": {"about": "By transition-state theory, at kT/h over the highest in free energy of the top and the two sides, with no tunnelling, diffusion or count of equivalent paths. Where two fragments meet, a constant is per site, and is to be multiplied by both coverages. The adsorbate's atoms vibrate harmonically on a rigid slab, with imaginary modes and those under 50 cm⁻¹ raised to that, which understates the entropy of what is loosely bound. They leave out the layer's own vibrations and the entropy of its arrangements.", "°C": [200, 300, 400], "forward": {"rev-vdW-DF2_zero_point_change_to_the_top_eV": -0.06, "rev-vdW-DF2_prefactor_over_the_top_at_300_°C_per_s": "8.2e+12", "log10_rate_constant_per_s": {"rev-vdW-DF2": [7.6, 8.6, 9.3], "r²SCAN+rVV10": [7.3, 8.3, 9.0], "optB88-vdW": [7.2, 8.2, 9.0], "RPBE": [7.1, 8.2, 8.9], "range": [0.5, 0.4, 0.4], "range_without_RPBE": [0.4, 0.4, 0.3]}}, "backward": {"rev-vdW-DF2_zero_point_change_to_the_top_eV": -0.07, "rev-vdW-DF2_prefactor_over_the_top_at_300_°C_per_s": "3.8e+13", "log10_rate_constant_per_s": {"rev-vdW-DF2": [-1.4, 1.3, 3.2], "r²SCAN+rVV10": [0.9, 3.2, 4.8], "optB88-vdW": [0.1, 2.5, 4.2], "RPBE": [-1.7, 1.0, 3.0], "range": [2.6, 2.2, 1.8], "range_without_RPBE": [2.3, 1.9, 1.6]}}, "from_the_gas": {"about": "Of an ideal gas that is trapped at every collision, and then either leaves or takes this step, on 15 sites a nm². It assumes a free way to where the path begins, which may be a ready hole in the layer, so the real chance may be orders of magnitude lower.", "collisions_per_site_and_s_at_10_Pa": [7100.0, 6500.0, 6000.0], "log10_chance_per_collision_if_the_way_in_is_free": {"rev-vdW-DF2": [-2.6, -2.4, -2.3], "r²SCAN+rVV10": [-1.1, -1.2, -1.2], "optB88-vdW": [-2.8, -2.6, -2.5], "RPBE": [-13.6, -11.5, -10.1], "range": [12.5, 10.3, 8.9], "range_without_RPBE": [1.7, 1.4, 1.3]}}}, "in_rev-vdW-DF2": {"apart": {"HI*": "I to 1 Ru", "H*": "H to 3 Ru", "I*": "I to 3 Ru"}, "along_the_path": {"before": {"eV_against_the_top_on_the_structures_mesh": -0.55, "parting_I1–H2_Å": 1.65, "bonded": "I to 1 Ru"}, "top": {"eV_against_the_top_on_the_structures_mesh": 0.0, "parting_I1–H2_Å": 1.73, "bonded": "I to 1 Ru"}, "after": {"eV_against_the_top_on_the_structures_mesh": -0.13, "parting_I1–H2_Å": 2.44, "bonded": "I to 1 Ru; H to 3 Ru"}}, "at_the_top": {"bonds_to_the_slab_Å": {"I1–Ru(s)": [2.73]}, "own_bonds_Å": {"I1–H2": 1.73}, "bader_charge_e": 0.29, "bader_charges_e": {"I1": 0.3, "H2": -0.01}, "work_function_eV": {"the_layer_alone": 7.5, "with_it": 6.78}, "wavenumbers_cm-1": "566i 48 66 110 279 1590", "to_the_nearest_spectators_Å": ["H2–F(l) 2.22", "H2–F(l) 2.25", "I1–F(l) 2.89"], "structure_Å": "I1 0.00 0.00 2.72; H2 0.69 -1.19 1.68; Ru(s) 0.04 -0.13 0.00; F(l) 0.04 -3.31 1.61; F(l) 2.83 -1.87 1.51; F(l) -1.35 2.40 1.85"}}, "notes": ["The clean face's top is no saddle.", "In RPBE the reactant lies above the free molecule at this structure, so barriers and rates from that state mean little there."], "doubts": ["The barrier to getting through the layer from the gas has no estimate here, and may be what limits this step.", "Some of these results are doubtful; see the notes after them."], "notes_on_the_results": {"doubts": ["In rev-vdW-DF2 2 of 3 starts of HI* on the clean face didn't stay as they were. The lowest of those became H* + I*, 2.30 eV below the given state, which may be short-lived."]}, "run_times": ["a search for a fragment's layers with the learned potential PET-MAD (88 atoms): 1,569 s on 16 vCPUs (AMD EPYC).", "anneals by molecular dynamics, and relaxations with a learned potential, and not DFT (76 atoms): 120 s on one shared H100.", "relaxations with a learned potential, and not DFT (76 atoms): 2 s on one shared H100.", "rev-vdW-DF2 relaxation of a slab in our DFT code, 4 runs (76 atoms): 44 to 110 s each on 16 vCPUs (AMD EPYC).", "rev-vdW-DF2 single point on a slab in our DFT code, with a search for lower electronic states, 3 runs (76 to 78 atoms): 32 to 361 s each on 16 vCPUs (AMD EPYC, Intel Xeon).", "a search for a fragment's poses with the learned potential PET-MAD (66 atoms): 152 s on 16 vCPUs (AMD EPYC).", "a search for a step's saddles with the learned potential PET-MAD, 2 runs (66 to 78 atoms): 590 to 2,514 s each on 16 vCPUs (AMD EPYC, Intel Xeon).", "a search for a fragment's poses among spectators with the learned potential PET-MAD (78 atoms): 283 s on 16 vCPUs (AMD EPYC).", "rev-vdW-DF2 search for a saddle and its ends in our DFT code, with the learned potential PET-MAD choosing the steps (78 atoms): 1,019 s on 16 vCPUs (Intel Xeon).", "r²SCAN+rVV10 single point on a slab in our DFT code, with a search for lower electronic states, 2 runs (76 to 78 atoms): 122 s each on 16 vCPUs (AMD EPYC).", "optB88-vdW single point on a slab in our DFT code, with a search for lower electronic states, 2 runs (76 to 78 atoms): 39 to 90 s each on 16 vCPUs (AMD EPYC, Intel Xeon).", "RPBE single point on a slab in our DFT code, with a search for lower electronic states, 2 runs (76 to 78 atoms): 35 to 62 s each on 16 vCPUs (AMD EPYC).", "rev-vdW-DF2 force constants of an adsorbate by finite differences in our DFT code (78 atoms): 541 s on 16 vCPUs (Intel Xeon)."]}